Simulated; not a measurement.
{"formula": "Ca2NiVO6", "space_group": "P2_1/m", "property": "relaxed structure and formation energy", "method": {"name": "r²SCAN+U (U = 2.4 eV on Ni and 1 eV on V)", "program": "dft", "known_error": "On oxides and halides with a U in our tests, it missed measured formation enthalpies by 0.03 eV per atom and volumes by 1% on average. Its competing phases and elements may have used any of our builds. Put on one zero, their energies agreed within 0.13 meV per atom in nine of ten, but about one magnetic run in fifty ended in another state."}, "notes": ["A learned potential took the relaxation's first steps, and DFT finished it. No distortion of lower symmetry was looked for, except any that an order of spins or orbitals brings, so the crystal may be unstable against one.", "The hull is built from a list of measured and predicted phases of these elements, in the same method. Most of those were relaxed by a learned potential and then loosely by DFT, which in a few left the potential's cell as it was.", "The energies of the metals with a U, and of O₂, F₂ and Cl₂, each have a shift that is fitted to measured formation enthalpies.", "The states at the Fermi level are averaged over about 0.1 eV.", "A label such as Ca1 counts that element's sites, in the structure's order.", "The formation energy is relative to fcc Ca, Ni's fitted energy, V's fitted energy and O₂'s fitted energy.", "Our list of phases has no other structure of this formula, so none was compared.", "r²SCAN+U can choose the wrong magnetic order, or give one to a crystal that really has none."], "caution": "Some of these results are doubtful; see the notes after them.", "values": {"formation_energy_eV_per_atom": -2.461, "energy_above_hull_meV_per_atom": 102, "band_gap_eV": 0.0, "states_at_fermi_level_per_eV_per_atom": 0.15, "unenhanced_sommerfeld_coefficient_mJ_per_K2_per_mol_of_atoms": 0.36, "density_g_per_cm3": 4.49, "volume_Å3_per_atom": 10.56, "magnetic_order": "ferromagnetic", "kind_of_order_is_decided_in_this_method": false, "net_moment_μB_per_formula_unit": 1.0, "dimensions_of_bonding": 3, "is_polar": false, "nearest_neighbours_Å": {"V–O": 1.85, "Ni–O": 1.91, "Ca–O": 2.29}, "neighbours": {"Ca1": "10 O (8 at 2.33 to 2.59 and 2 at 3.00 to 3.07 Å) and 2 Ni at 3.06 Å [2 more O at 3.20 Å]", "Ca2": "10 O (8 at 2.29 to 2.61 and 2 at 2.99 to 3.03 Å) [2 more O at 3.17 Å]", "Ni": "6 O (2 at 1.91, 2 at 1.98 and 2 at 2.00 Å) [NiO₆ octahedron]", "V": "6 O (4 at 1.85 and 2 at 1.90 Å) [VO₆ octahedron]", "O1": "2 V at 1.90 Å (157° apart) and 4 Ca (2 at 2.33 to 2.44 and 2 at 2.99 to 3.00 Å)", "O2": "2 Ni at 1.91 Å (154° apart) and 4 Ca (2 at 2.29 to 2.37 and 2 at 3.03 to 3.07 Å)", "O3 and O4": "1 V at 1.85 Å, 1 Ni at 1.98 to 2.00 Å (V–O–Ni 156°) and 3 Ca at 2.35 to 2.61 Å"}, "shortest_distances_of_other_pairs_Å": {"Ca–V": 3.1, "Ca–Ca": 3.68, "Ni–Ni": 3.72, "V–V": 3.72, "Ni–V": 3.75}, "lowest_mixture_of_other_formulas": [{"formula": "Ca5V3O12(O2)", "space_group": "P6_3/m", "share_of_atoms": 0.733, "formation_energy_eV_per_atom": -2.859, "structure_is_by_analogy": true}, {"formula": "NiO", "space_group": "Fm-3m", "share_of_atoms": 0.2, "formation_energy_eV_per_atom": -1.234, "structure_is_from": "the Materials Project"}, {"formula": "CaO", "space_group": "Fm-3m", "share_of_atoms": 0.067, "formation_energy_eV_per_atom": -3.293, "structure_is_from": "the Materials Project"}], "energy_above_that_mixture_meV_per_atom": 102}, "structure": {"cell": {"a": 5.292, "b": 7.45, "c": 5.356, "beta": 90.36}, "sites": [["Ca", "2e", 0.0059, 0.25, 0.4525], ["Ca", "2e", 0.4906, 0.25, 0.962], ["Ni", "2a", 0, 0, 0], ["V", "2d", 0.5, 0, 0.5], ["O", "2e", 0.57, 0.25, 0.5143], ["O", "2e", 0.9204, 0.25, 0.0185], ["O", "4f", 0.2222, 0.0366, 0.7025], ["O", "4f", 0.2973, 0.0366, 0.2214]], "relaxed_in": "r²SCAN+U (U = 2.4 eV on Ni and 1 eV on V)", "before_relaxation": {"source": "a calculated one from the Open Quantum Materials Database", "space_group": "P2_1/m", "cell": {"a": 5.288, "b": 7.445, "c": 5.389, "beta": 90.58}, "sites": [["Ca", "2e", 0.0081, 0.25, 0.4453], ["Ca", "2e", 0.4872, 0.25, 0.9555], ["Ni", "2a", 0, 0, 0], ["V", "2d", 0.5, 0, 0.5], ["O", "2e", 0.577, 0.25, 0.5189], ["O", "2e", 0.9153, 0.25, 0.0182], ["O", "4f", 0.2179, 0.0384, 0.6987], ["O", "4f", 0.3014, 0.0407, 0.2176]]}}, "notes_on_the_results": {"notes": ["Through its 10 O, each Ca shares faces with 2 Ca, 2 Ni and 2 V, edges with 4 Ca, 2 Ni and 2 V, and corners with 8 Ca. Through its 6 O, Ni shares faces with 4 Ca, edges with 4 Ca, and corners with 2 Ni (Ni–O–Ni 154°) and 4 V. Through its 6 O, V shares faces with 4 Ca, edges with 4 Ca, and corners with 4 Ni and 2 V (V–O–V 157°).", "The magnetic order is undecided, since the lowest states are too close to rank with confidence.", "Occupations of the d shells' natural orbitals, out of 1 for each spin, with U = 2.4 eV on Ni and 1 eV on V: Ni, majority 1.00, 0.99 × 2, 0.93, 0.77 and minority 1.00, 0.99 × 2, 0.27, 0.21; V, majority 0.41, 0.38, 0.30, 0.29 × 2 and minority 0.37, 0.36, 0.28, 0.27, 0.26.", "The electrons with a U may settle in several states, and this is the lowest that a search found in this cell.", "It has no gap, as the valence and conduction bands overlap, by at least 0.55 eV.", "The crystal comes out as a metal with its U, which suits insulators: a U favours moments, and an order of charges or orbitals that would open a gap can be missed."]}, "run_times": {"relaxation_and_ground_state": ["The learned potential PET-OMat, first guess at the structure, which DFT may not use (20 atoms): 9 s on 4 vCPUs (AMD EPYC).", "r²SCAN+U single point, 6 runs (20 atoms, spin-polarised): from 18 s (24 k-points, light settings) to 38 s (54 k-points) on 4 vCPUs, summing to 2.6 min.", "r²SCAN+U single point, 23 runs: from 8 s (20 atoms, 144 k-points, light settings) to 91 s (40 atoms, 224 k-points, spin-polarised) on 16 vCPUs (AMD EPYC), summing to 12 min.", "r²SCAN+U search for the lowest filling of the orbitals, 3 runs (20 atoms, 12 k-points, spin-polarised, light settings): 23 to 74 s each on 4 vCPUs, summing to 2.4 min.", "r²SCAN+U relaxation, 2 runs (spin-polarised): 27 s (20 atoms, 200 k-points, 6 steps) and 86 s (40 atoms, 54 k-points, 8 steps) on 16 vCPUs (AMD EPYC).", "r²SCAN+U single point with band energies, 4 runs (20 atoms, 448 k-points, spin-polarised): from 26 s (bands at 5 k-points) to 59 s (bands at 320 k-points) on 16 vCPUs (AMD EPYC), summing to 2.8 min.", "Together these used 4.8 vCPU-hours."]}}